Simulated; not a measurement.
{"formula": "VFeB4", "space_group": "P6/mmm", "property": "magnetic ground state among collinear orders", "method": {"name": "r²SCAN", "program": "dft", "known_error": "On metals of V to Ni other than oxides and halides in our tests, it told rightly whether a magnet has a net moment or is an antiferromagnet in 82 of 96, made strong magnets' net moments 14% too large on average, and gave moments to 13 of 22 that have no magnetic order. Its competing phases and elements may have used any of our builds. Put on one zero, their energies agreed within 0.13 meV per atom in nine of ten, but about one magnetic run in fifty ended in another state."}, "notes": ["The moments are spins alone, and a site's is that within a sphere whose radius is about 0.4 of its atom's shortest bond.", "r²SCAN puts the magnetic metals Cr, Fe and Co too low in energy beside many of their compounds, so one that has been made can seem unstable, most of all where that element is among its competing phases.", "Plain r²SCAN's moments in the antiferromagnetic metals that we tested were about right where the measured ones are large, but 1 to 2 μB too high where those are about 2 μB or less. Plain r²SCAN also gives moments, small or large, to many metals that have no magnetic order."], "caution": "Some of these results are doubtful; see the notes after them.", "structure": {"cell": {"a": 2.987, "c": 5.953}, "sites": [["V", "1a", 0, 0, 0], ["Fe", "1b", 0, 0, 0.5], ["B", "4h", "1/3", "2/3", 0.2519]], "relaxed_in": "r²SCAN", "starting_structure": "a calculated one from the Open Quantum Materials Database"}, "values": {"magnetic_order": "antiferromagnetic", "kind_of_order_is_decided_in_this_method": true, "net_moment_μB_per_formula_unit": 0.0, "site_moments_μB": {"Fe": [2.21, -2.21]}, "list_of_orders": [{"order": "the ground state's order (spins opposed in 2/3 of the Fe–Fe pairs at 2.98 Å, 1/3 at 5.16 Å and 3/4 at 5.96 Å)", "energy_meV_per_magnetic_atom": -24}, {"order": "spins opposed in 2/3 of the Fe–Fe pairs at 2.98 Å, 1/3 at 5.16 Å and half at 5.96 Å", "energy_meV_per_magnetic_atom": -10.6}, {"order": "spins opposed in 2/3 of the Fe–Fe pairs at 2.98 Å, 2/3 at 5.16 Å and 1/4 at 5.96 Å", "energy_meV_per_magnetic_atom": -10.5}, {"order": "spins opposed in 2/3 of the Fe–Fe pairs at 2.98 Å, 1/3 at 5.16 Å and 5/8 at 5.96 Å", "energy_meV_per_magnetic_atom": -8.9}, {"order": "parallel spins on Fe with V opposed", "energy_meV_per_magnetic_atom": 0}]}, "ground_state": {"method": "r²SCAN", "program": "dft", "energy_above_hull_meV_per_atom": 96}, "notes_on_the_results": {"notes": ["By their coarse meshes of k-points, the list's energies can be several meV off.", "Spins are opposed in 2/3 of the Fe–Fe pairs at 2.99 Å.", "This is the lowest state found from 12 collinear starts. The list's distances and energies, per Fe, are from rougher runs with fewer k-points, on the structure relaxed from parallel spins. With the two compared states relaxed and with the full k-points, this state lies 45 meV per Fe below parallel spins. The list leaves out further states, from +24 up.", "By our own fit to the orders' energies, the couplings compete. So a non-collinear order, which this search leaves out, is likely to be lower.", "In its magnetic order, a distortion strains the crystal by up to 0.6% and shifts atoms by up to 0.07 Å, which is averaged out in the structure that is given."]}}